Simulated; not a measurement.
{"formula": "Y2RhAgAl4", "space_group": "Amm2", "property": "plasma frequency and Fermi velocity", "method": {"name": "r²SCAN", "program": "The DFT code and BoltzTraP2 26.3.1", "known_error": "In our tests on 28 metals, its plasma frequencies missed the measured ones by 13% in the median and were mostly too high, most of all in the magnets Fe and FeSn, at 1.7 and 2.6 times the measured."}, "notes": ["BoltzTraP2 interpolated the bands from 240 irreducible k-points. The sums over the Fermi surface are at 300 K, without spin–orbit coupling. The plasma frequency is Drude's, unscreened. All electrons are taken to have one mean free path λ, which isn't calculated. Correlations that make electrons heavier are left out."], "values": {"plasma_frequency_eV": 3.57, "rms_fermi_velocity_1e5_m_per_s": 4.82, "resistivity_times_mean_free_path_1e-16_ohm_m2": 20.1, "lowest_plasma_frequency_eV": 2.54, "highest_plasma_frequency_eV": 4.6, "resistivity_times_mean_free_path_along_best_axis_1e-16_ohm_m2": 12.7, "resistivity_times_mean_free_path_along_worst_axis_1e-16_ohm_m2": 38.0}, "structure": {"cell": {"a": 6.944, "b": 4.288, "c": 10.334}, "sites": [["Y", "2a", 0, 0, 0], ["Y", "2b", 0.5, 0, 0.1416], ["Rh", "2a", 0, 0, 0.2779], ["Ag", "2b", 0.5, 0, 0.8581], ["Al", "4c", 0.189, 0, 0.713], ["Al", "4c", 0.2975, 0, 0.4244]], "relaxed_in": "r²SCAN", "starting_structure": "a calculated one from the Open Quantum Materials Database"}, "ground_state": {"method": "r²SCAN", "program": "dft", "energy_above_hull_meV_per_atom": 56, "magnetic_order": "none"}, "notes_on_the_results": {"notes": ["The plasma frequency is 4.60 eV along b, 3.28 along c and 2.54 along a, with a root mean square of 3.57. On their own k-mesh, these sums have 0.40 states per eV and atom at the Fermi level.", "The resistivity times λ is 12.7 × 10⁻¹⁶ Ω m² along b, 22.6 along c and 38.0 along a, with a harmonic mean of 20.1."]}, "run_times": {"this_property": ["r²SCAN single point with band energies (8 atoms, 288 k-points, bands at 102 k-points): 21 s on 4 vCPUs (AMD EPYC).", "r²SCAN single point with band energies, 2 runs (8 atoms, 288 k-points): 14 s (bands at 240 k-points) and 15 s (bands at 320 k-points) on 16 vCPUs (AMD EPYC).", "BoltzTraP2, band interpolation and Boltzmann transport, 2 runs (8 atoms, 6 bands): 6 s (102 irreducible k-points) and 7 s (240 irreducible k-points) on 4 vCPUs (AMD EPYC).", "Together these used 10 vCPU-minutes."]}}